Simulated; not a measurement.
{"material": "Hf0.5Zr0.5O2 with La on 6.25% of the cation sites and compensating vacancies on 1.56% of the O sites, as a (001) film at +2% biaxial strain", "series": ["Hf0.5Zr0.5O2 with 2 X on cation sites and 1 anion vacancy, in a cell of 32 formula units, as a (001) film at +2% strain: the element X changes", "Hf0.5Zr0.5O2 with 2 La on cation sites and 1 anion vacancy, in a cell of 32 formula units, as a (001) film: the strain changes", "Fluorite oxides with 2 La on cation sites and 1 anion vacancy, in a cell of 32 formula units, as a (001) film at +2% strain: the host changes", "Hf0.5Zr0.5O2 with 2n La on cation sites and n anion vacancies, in a cell of 32 formula units, as a (001) film at +2% strain: the number n changes"], "method": "Plane-wave PAW DFT in our DFT code, with static nuclei, in a neutral periodic cell of 32 formula units, Hf15Zr15La2O63. Structures were searched with the learned potential PET-MAD, which also proposed the steps, and relaxed on r²SCAN+rVV10's forces at the k-point (¼, ¼, ¼). Values in r²SCAN, PBEsol and LDA are each relaxed again in that functional, on its own lattice, and HSE06's are single points on the r²SCAN+rVV10 structures. Energies, gaps and charges are taken on four k-points that include Γ, after a search for lower electronic states, which also tries spin in the main method, and in the others if the gap is narrow. A gap is between the last filled and the first empty level there, a defect's included. The smooth cutoff is centred at 570 eV, or 510 eV in HSE06. The film is a bulk cell with no surfaces, whose plane is held at this strain from the same composition's stress-free polar phase (positive is tensile). It can stretch and shear out of that plane. The polar phase's long axis is a, its polar and spacer layers alternate along b, and its polar axis is c. Space groups are those of the pure oxides. Each phase was tested for a plateau by relaxing its atoms further, towards 0.001 eV/Å, and then its cell if they moved, and any fall of over 0.5 meV per formula unit was kept. The cations are in one fixed quasi-random arrangement. Coordinations are Hoppe's effective ones, with their weighted bond lengths. PET-MAD tried each compensating vacancy or guest anion on each site in turn, separately in each stress-free phase. The search for the tetragonal phase leans against forms in which Hf and Zr lose their eighth bond, and of two searches for a sevenfold phase, one that keeps it whole is preferred to one that half collapses. Each rival phase is clamped to the same plane, in the lowest of the orientations that fit it best. The polar phase has the film's named orientation, and is listed again in its own lowest one, which is the fair match for its rivals. Lattices are in the first one's axes. The orientations that are tried follow the pure phase's shape and symmetry, so with dopants or vacancies an untried one can lie lower. The other methods keep the main one's orientations, which needn't be their lowest, as the functionals differ in how far they favour a denser one. A phase that wasn't found may last in an orientation that fits less well. Two cells' levels are lined up by the mean electrostatic potential at their O atoms. There is no vibrational, surface or interface energy.", "known_errors": ["The checks against measurements give mean differences, for r²SCAN+rVV10 unless another method is named. Our marks were set beforehand. A value's is in brackets, and changes between compositions or stresses have to be within 50% of their size, with 80% going the right way.", "The polar phase's lattice constants, against measured ones of HfO2 with Ce, Y or Zr and of ZrO2: 0.6% off on 16 values (mark 1%). This met our marks.", "The HSE06 gap, against a film of Hf0.5Zr0.5O2: 6% too high on 1 value (mark 10%). This met our marks.", "The tetragonal phase's energy over the monoclinic's at 0 K, against the heats of that change in hot HfO2 and ZrO2: 28% too high on 2 values (mark 30%); the change is 98% off. This missed our marks.", "Whether the dopants with which one lab found a high remanent polarisation (Y, La, Sr, Ba, Nd, Sm and Er) favour polar over monoclinic HfO2, at 6.25%, more than those with a low one (Al, Ga, In, Mg, Co and Ni): 42 of 42 pairs go the right way. This met our marks. The order within either group wasn't tested.", "Which way HfO2's phases move with more Y, Sr, Ba, Mg or Ce, against experiment: 5 of 6 go the right way. This met our marks. The wrong one is Mg's.", "Other dopants weren't checked, nor the effects of vacancies or strain.", "VASP's r²SCAN+rVV10 differs by 6% on 23 energies (of 36 meV per formula unit on average).", "In undoped crystals, on 33 energies (of 47 meV per formula unit on average), the differences from the RPA are 6% for r²SCAN+rVV10, 33% for r²SCAN, 13% for PBEsol, 35% for LDA and 50% for HSE06.", "A doped cell's stress-free phases are searched twice, the second time harder. So a lower form may remain.", "Another quasi-random arrangement of the dopants changed 84 energies between phases by 24% on average, and 28 meV per formula unit at most."], "energy_over_the_polar_phase_meV_per_formula_unit": {"monoclinic (P2₁/c)": {"r²SCAN+rVV10": -36.2, "r²SCAN": -52.2, "PBEsol": -53.6, "LDA": -42.0, "HSE06": -62.7, "methods_agree_on_the_sign": "yes"}, "antipolar orthorhombic (Pbca)": {"r²SCAN+rVV10": -19.0, "r²SCAN": -11.6, "PBEsol": -15.9, "LDA": -20.7, "HSE06": -6.8, "methods_agree_on_the_sign": "yes"}, "best-oriented polar": {"r²SCAN+rVV10": -14.9, "r²SCAN": -14.4, "PBEsol": -13.7, "LDA": -13.8, "HSE06": -13.2, "methods_agree_on_the_sign": "yes"}}, "lowest_of_these": {"r²SCAN+rVV10": "monoclinic", "r²SCAN": "monoclinic", "PBEsol": "monoclinic", "LDA": "monoclinic", "HSE06": "monoclinic"}, "changes": {"from": "Hf0.5Zr0.5O2 with La on 6.25% of the cation sites and compensating vacancies on 1.56% of the O sites, as a (001) film at 0% biaxial strain", "the monoclinic (P2₁/c) phase's energy over that of the polar phase in the film's named orientation, in meV per formula unit": {"r²SCAN+rVV10": -27.9, "r²SCAN": -31.9, "PBEsol": -30.2, "LDA": -29.4, "HSE06": -35.6, "methods_agree_on_the_sign": "yes"}, "the antipolar orthorhombic (Pbca) phase's energy over that of the polar phase in the film's named orientation, in meV per formula unit": {"r²SCAN+rVV10": -10.4, "r²SCAN": -6.9, "PBEsol": -9.7, "LDA": -12.3, "HSE06": -3.8, "methods_agree_on_the_sign": "yes"}, "the best-oriented polar phase's energy over that of the polar phase in the film's named orientation, in meV per formula unit": {"r²SCAN+rVV10": -14.9, "r²SCAN": -14.4, "PBEsol": -13.7, "LDA": -13.8, "HSE06": -13.2, "methods_agree_on_the_sign": "yes"}, "the polar phase's gap, in eV": {"r²SCAN+rVV10": -0.07, "r²SCAN": -0.05, "PBEsol": -0.04, "LDA": -0.06, "HSE06": -0.07, "methods_agree_on_the_sign": "yes"}, "the polar phase's last filled and first empty levels, in eV": {"HSE06": [-0.04, -0.11]}}, "phases": {"polar orthorhombic (Pca2₁)": {"search": "PET-MAD relaxed 17 starts, of which 17 kept this phase, and r²SCAN+rVV10 refined 1.", "r²SCAN+rVV10": {"a_b_c_A": [5.387, 5.167, 5.05], "angles_deg": [89.7, 90.0, 90.0], "volume_per_cation_site_A3": 35.14, "by_element": {"La": {"coordination": 6.6, "bond_A": 2.409, "bader_charge_e": 2.15}, "Hf": {"coordination": 6.5, "bond_A": 2.142, "bader_charge_e": 2.73}, "Zr": {"coordination": 6.4, "bond_A": 2.149, "bader_charge_e": 2.68}, "O": {"coordination": 3.2, "bond_A": 2.152, "bader_charge_e": -1.36}}, "mean_anion_shifts_from_fluorite_A": {"tetragonal_along_a": 0.376, "polar_along_c": 0.251, "antipolar_along_c": 0.259}, "mean_stress_in_the_plane_GPa": 7.5, "rms_shift_from_the_pure_phase_A": 0.14}, "r²SCAN": {"a_b_c_A": [5.404, 5.179, 5.07], "angles_deg": [89.6, 90.0, 90.0]}, "PBEsol": {"a_b_c_A": [5.377, 5.161, 5.041], "angles_deg": [89.7, 90.0, 90.0]}, "LDA": {"a_b_c_A": [5.33, 5.123, 4.992], "angles_deg": [89.7, 90.0, 90.0]}, "gap_eV": {"r²SCAN+rVV10": 3.87, "r²SCAN": 3.93, "PBEsol": 3.43, "LDA": 3.39, "HSE06": 4.93}, "lowest_sites_found": [{"what": "anion vacancy", "bonded_sites": ["Hf", "La", "Zr"], "nearest_dopant_A": 2.1}]}, "monoclinic (P2₁/c)": {"search": "PET-MAD relaxed 22 starts, of which 22 kept this phase, and r²SCAN+rVV10 refined 2.", "r²SCAN+rVV10": {"a_b_c_A": [5.387, 5.167, 5.163], "angles_deg": [90.0, 99.1, 90.0], "volume_per_cation_site_A3": 35.48, "by_element": {"La": {"coordination": 6.1, "bond_A": 2.354, "bader_charge_e": 2.14}, "Hf": {"coordination": 6.6, "bond_A": 2.126, "bader_charge_e": 2.72}, "Zr": {"coordination": 6.5, "bond_A": 2.137, "bader_charge_e": 2.68}, "O": {"coordination": 3.3, "bond_A": 2.139, "bader_charge_e": -1.35}}, "mean_stress_in_the_plane_GPa": -0.3}, "r²SCAN": {"a_b_c_A": [5.404, 5.179, 5.177], "angles_deg": [90.0, 99.1, 90.0]}, "PBEsol": {"a_b_c_A": [5.377, 5.161, 5.161], "angles_deg": [90.0, 99.5, 90.0]}, "LDA": {"a_b_c_A": [5.33, 5.123, 5.119], "angles_deg": [90.0, 99.5, 90.0]}, "gap_eV": {"r²SCAN+rVV10": 3.94, "r²SCAN": 4.0, "PBEsol": 3.46, "LDA": 3.41, "HSE06": 4.99}, "last_filled_and_first_empty_levels'_shifts_from_the_polar_phase_eV": {"HSE06": [0.07, 0.13]}, "lowest_sites_found": [{"what": "anion vacancy", "bonded_sites": ["Hf", "La", "Zr"], "nearest_dopant_A": 2.1}]}, "antipolar orthorhombic (Pbca)": {"search": "PET-MAD relaxed 18 starts, of which 18 kept this phase, and r²SCAN+rVV10 refined 1.", "r²SCAN+rVV10": {"a_b_c_A": [5.387, 5.167, 4.966], "angles_deg": [90.4, 90.2, 90.0], "volume_per_cation_site_A3": 34.56, "by_element": {"La": {"coordination": 6.5, "bond_A": 2.402, "bader_charge_e": 2.14}, "Hf": {"coordination": 6.7, "bond_A": 2.146, "bader_charge_e": 2.73}, "Zr": {"coordination": 6.6, "bond_A": 2.158, "bader_charge_e": 2.68}, "O": {"coordination": 3.3, "bond_A": 2.156, "bader_charge_e": -1.36}}, "mean_stress_in_the_plane_GPa": 6.5}, "r²SCAN": {"a_b_c_A": [5.404, 5.179, 4.982], "angles_deg": [90.3, 90.2, 90.0]}, "PBEsol": {"a_b_c_A": [5.377, 5.161, 4.961], "angles_deg": [90.3, 90.2, 90.0]}, "LDA": {"a_b_c_A": [5.33, 5.123, 4.919], "angles_deg": [90.4, 90.2, 90.0]}, "gap_eV": {"r²SCAN+rVV10": 4.14, "r²SCAN": 4.21, "PBEsol": 3.66, "LDA": 3.61, "HSE06": 5.21}, "last_filled_and_first_empty_levels'_shifts_from_the_polar_phase_eV": {"HSE06": [-0.02, 0.25]}, "lowest_sites_found": [{"what": "anion vacancy", "bonded_sites": ["Hf", "La", "Zr"], "nearest_dopant_A": 2.0}]}, "tetragonal (P4₂/nmc)": {"search": "PET-MAD relaxed 1 start, of which 0 kept this phase, and r²SCAN+rVV10 refined 1.", "not_found": "In r²SCAN+rVV10 it distorted past our own limits for counting it as that phase. It ended 0.48 Å rms from the pure tetragonal phase, with 1 atom over 0.7 Å from its sites, and 16% of the way to the antipolar phase. That end lies at -20.1 meV per formula unit from the polar phase."}, "best-oriented polar": {"search": "PET-MAD relaxed 18 starts, of which 18 kept this phase, and r²SCAN+rVV10 refined 2.", "r²SCAN+rVV10": {"a_b_c_A": [5.387, 5.167, 5.011], "angles_deg": [89.7, 90.1, 90.0], "volume_per_cation_site_A3": 34.87, "by_element": {"La": {"coordination": 6.5, "bond_A": 2.404, "bader_charge_e": 2.15}, "Hf": {"coordination": 6.6, "bond_A": 2.139, "bader_charge_e": 2.73}, "Zr": {"coordination": 6.4, "bond_A": 2.146, "bader_charge_e": 2.68}, "O": {"coordination": 3.3, "bond_A": 2.148, "bader_charge_e": -1.36}}, "mean_stress_in_the_plane_GPa": 5.3}, "r²SCAN": {"a_b_c_A": [5.404, 5.179, 5.028], "angles_deg": [89.6, 90.1, 90.0]}, "PBEsol": {"a_b_c_A": [5.377, 5.161, 5.004], "angles_deg": [89.6, 90.1, 90.0]}, "LDA": {"a_b_c_A": [5.33, 5.123, 4.959], "angles_deg": [89.6, 90.1, 90.0]}, "gap_eV": {"r²SCAN+rVV10": 3.97, "r²SCAN": 4.01, "PBEsol": 3.51, "LDA": 3.48, "HSE06": 5.04}, "last_filled_and_first_empty_levels'_shifts_from_the_polar_phase_eV": {"HSE06": [-0.01, 0.09]}}, "non-polar orthorhombic (Pbcn)": {"not_found": "It wasn't found without stress, so it wasn't tried as a film."}}, "r²SCAN+rVV10_structure_of_the_polar_phase": {"cell_A": [[10.773, 0.0, 0.0], [0.0, 10.335, 0.0], [-0.001, 0.051, 10.099]], "fractional_positions": {"La": "0.0052 0.0006 0.0033; 0.2455 0.4967 0.2478", "Hf": "0.0145 0.0088 0.5006; 0.9788 0.2457 0.7521; 0.0172 0.5074 0.5038; 0.9879 0.7405 0.2520; 0.2643 0.2398 0.5053; 0.2668 0.7440 0.5010; 0.5006 0.2366 0.2585; 0.4850 0.2440 0.7515; 0.5140 0.5099 0.9946; 0.5135 0.5116 0.4957; 0.4873 0.7484 0.2495; 0.7328 0.0080 0.7514; 0.7604 0.2474 0.0013; 0.7652 0.2431 0.5031; 0.7655 0.7382 0.9958", "Zr": "0.9797 0.2483 0.2562; 0.0097 0.5102 0.9990; 0.9841 0.7384 0.7455; 0.2345 0.0108 0.2572; 0.2350 0.0034 0.7424; 0.2592 0.2321 0.9791; 0.2353 0.5076 0.7525; 0.2676 0.7451 0.9998; 0.5145 0.0085 0.0014; 0.5168 0.0062 0.5025; 0.4855 0.7425 0.7488; 0.7403 0.0084 0.2491; 0.7350 0.5143 0.2527; 0.7315 0.5070 0.7465; 0.7667 0.7464 0.4999", "O": "0.1504 0.1569 0.1315; 0.1089 0.1430 0.3761; 0.1377 0.1381 0.6204; 0.1205 0.1537 0.8636; 0.0523 0.4092 0.1772; 0.1697 0.3976 0.4444; 0.0632 0.4104 0.6867; 0.1875 0.4130 0.9466; 0.1297 0.6585 0.1194; 0.1115 0.6436 0.3794; 0.1416 0.6390 0.6231; 0.1102 0.6346 0.8693; 0.0765 0.9085 0.2053; 0.1879 0.9144 0.4403; 0.0654 0.9067 0.6777; 0.1920 0.9016 0.9147; 0.3920 0.1433 0.1213; 0.3668 0.1162 0.3734; 0.3915 0.1132 0.6227; 0.3644 0.1020 0.8698; 0.4152 0.3566 0.4060; 0.3138 0.3382 0.6799; 0.4251 0.3477 0.9215; 0.3979 0.6247 0.1173; 0.3718 0.6241 0.3786; 0.3871 0.6061 0.6248; 0.3628 0.6106 0.8735; 0.3261 0.8577 0.1702; 0.4322 0.8511 0.4228; 0.3222 0.8418 0.6721; 0.4388 0.8443 0.9231; 0.6385 0.1439 0.1287; 0.6174 0.1419 0.3810; 0.6403 0.1427 0.6290; 0.6062 0.1426 0.8781; 0.5393 0.4072 0.1704; 0.6709 0.4027 0.4216; 0.5626 0.4049 0.6690; 0.6733 0.4062 0.9228; 0.6397 0.6396 0.1236; 0.6123 0.6442 0.3732; 0.6357 0.6395 0.6211; 0.6134 0.6433 0.8729; 0.5718 0.9119 0.1780; 0.6829 0.9074 0.4245; 0.5692 0.9078 0.6761; 0.6844 0.9104 0.9280; 0.8767 0.1268 0.1349; 0.8612 0.1096 0.3815; 0.8900 0.1108 0.6259; 0.8487 0.1216 0.8689; 0.8038 0.3529 0.1739; 0.9226 0.3487 0.4287; 0.8154 0.3444 0.6750; 0.9300 0.3412 0.9289; 0.8854 0.6145 0.1234; 0.8624 0.6115 0.3730; 0.8868 0.6085 0.6222; 0.8566 0.5960 0.8736; 0.8274 0.8521 0.1656; 0.9324 0.8439 0.4279; 0.8153 0.8454 0.6742; 0.9243 0.8190 0.9157"}}, "run_times": ["one phase's search with PET-MAD, and its r²SCAN+rVV10 relaxations in our DFT code, 10 runs (95 atoms): 592 to 3,458 s each on 4 vCPUs (AMD EPYC).", "tighter r²SCAN+rVV10 relaxations of the phases in our DFT code, 5 runs (95 atoms): 79 to 761 s each on 8 vCPUs (AMD EPYC, Intel Xeon).", "one phase's r²SCAN+rVV10 relaxations in our DFT code as a clamped film, with starts and steps from PET-MAD, 5 runs (95 atoms): 149 to 337 s each on 8 vCPUs (AMD EPYC, AMD EPYC 9755, Intel Xeon).", "r²SCAN+rVV10 single points in our DFT code, with a search for lower electronic states and Bader charges (95 atoms): 1,802 s on 8 vCPUs (AMD EPYC).", "the phases, bands and saddle relaxed again in r²SCAN, in our DFT code, with steps from PET-MAD (95 atoms): 1,457 s on 8 vCPUs (Intel Xeon).", "tighter r²SCAN relaxations of the phases in our DFT code (95 atoms): 202 s on 8 vCPUs (AMD EPYC).", "r²SCAN single points in our DFT code, with a search for lower electronic states (95 atoms): 600 s on 8 vCPUs (AMD EPYC).", "the phases, bands and saddle relaxed again in PBEsol, in our DFT code, with steps from PET-MAD (95 atoms): 1,657 s on 8 vCPUs (Intel Xeon).", "tighter PBEsol relaxations of the phases in our DFT code (95 atoms): 172 s on 8 vCPUs (AMD EPYC).", "PBEsol single points in our DFT code, with a search for lower electronic states (95 atoms): 159 s on 8 vCPUs (AMD EPYC).", "the phases, bands and saddle relaxed again in LDA, in our DFT code, with steps from PET-MAD (95 atoms): 1,834 s on 8 vCPUs (AMD EPYC).", "tighter LDA relaxations of the phases in our DFT code (95 atoms): 730 s on 8 vCPUs (Intel Xeon).", "LDA single points in our DFT code, with a search for lower electronic states (95 atoms): 209 s on 8 vCPUs (Intel Xeon).", "HSE06 single points in our DFT code, with a search for lower electronic states (95 atoms): 62 s on one H100."]}